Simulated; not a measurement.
{"formula": "Y2Ni4InGa3", "space_group": "P-4m2", "property": "magnetic moments under pressure", "method": {"name": "r²SCAN, from cells of slightly less and more volume with the shape and atoms relaxed, at 0 K", "program": "dft", "known_error": "In our tests of r²SCAN on three strongly magnetic metals, the net moment's fall with pressure was within 12% of the measured one in two of them, but three times too small in YFe₂, and in 29 crystals whose d ln m/d ln V was 1 or more, another meta-GGA found no magnetic order in half, and typically differed by a factor of two in the rest."}, "caution": "The crystal's structure or ground state is in some doubt; see the notes after the results.", "values": {"log_moment_slope_with_log_volume": 1.9, "hydrostatic_bulk_modulus_GPa": 115}, "structure": {"cell": {"a": 4.072, "c": 10.111}, "sites": [["Y", "2g", 0, 0.5, 0.2388], ["Ni", "1a", 0, 0, 0], ["Ni", "1b", 0.5, 0.5, 0], ["Ni", "2g", 0, 0.5, 0.6485], ["In", "1c", 0.5, 0.5, 0.5], ["Ga", "1d", 0, 0, 0.5], ["Ga", "2g", 0, 0.5, 0.8788]], "relaxed_in": "r²SCAN", "starting_structure": "a calculated one from the Alexandria database"}, "ground_state": {"method": "r²SCAN", "program": "dft", "energy_above_hull_meV_per_atom": 59, "magnetic_order": "antiferromagnetic", "kind_of_order_is_decided_in_this_method": false}, "notes_on_the_results": {"notes": ["With 2% less and more volume (steps of 0.02 in ln V), and the shape and atoms relaxed, in the same magnetic order, the pressure changes by +2.40 and −2.20 GPa, which is a bulk modulus of 115 GPa. Each 1% of volume changes a by 0.40% and c by 0.21%.", "The integral of the spin density's size, which is 0.08 μB per atom, changes by −3.95% when squeezed and by +3.64% when stretched, so d ln m/d ln V is 1.90.", "The remaining notes are on the crystal's structure and ground state.", "The magnetic order is undecided, since the lowest states are too close to rank with confidence. DFT often gives a metal weak moments that the real one lacks, so this one's may not be real."]}, "run_times": {"this_property": ["r²SCAN relaxation in a fixed cell, 7 runs (20 atoms, 288 k-points, spin-polarised): from 71 s (2 steps) to 2.6 min (4 steps) on 16 vCPUs (AMD EPYC), summing to 12 min."]}}